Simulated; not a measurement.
{"formula": "Li3Y3PaS8", "space_group": "R-3m", "property": "Bader charges", "method": {"name": "r²SCAN, with Bader's analysis of the density", "program": "our DFT code", "known_error": "In our tests on over 100 crystals, our DFT code's and VASP's mean charges of an element differed by 0.01 e in the median, and by about 0.3 e at most, in perchlorates, where our DFT code's match a calculation with all the electrons."}, "notes": ["Sites are numbered by element in the order of the structure's list, and are given only where an element's atoms differ by 0.05 e or more.", "A Bader charge is not an oxidation state: in a salt it's usually smaller, and in an alloy it also counts how the atoms share the space.", "Our own script averages the atoms' charges, and gives any maximum of the density on a bond between two like atoms of a non-metal or metalloid to those atoms.", "The values leave out spin–orbit coupling.", "The remaining notes are on the crystal's structure and ground state.", "Few compounds of Pa have been made, so a missing competing phase is likelier than usual.", "A partly filled 5f shell has several states in r²SCAN, and a calculation can end in one that is up to 0.1 eV per atom above the lowest, with another gap and another ranking of the magnetic orders.", "r²SCAN puts the filled 5f levels of protactinium too high and the empty ones too low, so the real gap may be much wider than r²SCAN's.", "The ground state's two gaps alone don't show whether spin–orbit coupling has inverted the bands.", "With spin–orbit coupling a gap in r²SCAN is usually too narrow, unless the bands are inverted, so it needn't be nearer the real one than the gap without.", "r²SCAN can choose the wrong magnetic order, or give one to a crystal that really has none."], "caution": "The crystal's structure or ground state is in some doubt; see the notes after the results.", "structure": {"cell": {"a": 7.916, "c": 18.486}, "sites": [["Li", "9d", 0.5, 0, 0.5], ["Y", "9e", 0.5, 0, 0], ["Pa", "3a", 0, 0, 0], ["S", "6c", 0, 0, 0.2508], ["S", "18h", 0.1651, 0.8349, 0.0816]], "relaxed_in": "r²SCAN", "starting_structure": "a calculated one from the Alexandria database"}, "values": {"mean_charges_e": {"Li": 0.91, "Y": 2.03, "Pa": 2.21, "S": -1.38}, "charges_of_unlike_sites_e": {"S1": -1.48, "S2": -1.35}, "mean_basin_volumes_Å3": {"Li": 4.0, "Y": 14.4, "Pa": 19.4, "S": 32.4}}, "ground_state": {"method": "r²SCAN", "program": "our DFT code", "energy_above_hull_meV_per_atom": 30, "magnetic_order": "ferromagnetic", "kind_of_order_is_decided_in_this_method": false}, "notes_on_the_results": {"notes": ["The remaining notes are on the crystal's structure and ground state.", "The ground state's moments on protactinium are the spins alone, without the orbital moments that spin–orbit coupling brings. The real moments on protactinium, and their order, may be quite different, or they may vanish.", "The magnetic order is undecided, since the lowest states are too close to rank with confidence. The spins lie 7.7 Å or more apart and hardly couple, so they would be paramagnetic at all but the lowest temperatures.", "The gap depends on the order: in r²SCAN and on the same k-points, another state, with opposed spins and no net moment, has a gap that is 0.07 eV wider."]}, "run_times": {"this_property": ["Our DFT code, r²SCAN single point with Bader charges (15 atoms, 128 k-points, spin-polarised): 22 s on 16 vCPUs (Intel Xeon)."]}}